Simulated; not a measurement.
{"formula": "Cr2NiRu", "space_group": "P4/mmm", "property": "electric field gradients and quadrupole couplings", "method": {"name": "r²SCAN", "program": "our DFT code", "known_error": "In our tests on 74 crystals, none a known magnet or with a U, 83 quadrupole couplings lay typically 10% from the measured ones, but small ones can be far off, and in four salts with nearly degenerate d orbitals Fe's Mössbauer splittings were mostly 1.6 to 3 times too large."}, "notes": ["The gradients are for atoms at rest. Vzz is the tensor's principal value of largest size. A coupling is the size of eQVzz/h, for the isotope's tabulated quadrupole moment Q (Stone, IAEA, INDC(NDS)-0833, 2021).", "The gradient at Ni is less sure than the known error says. In our repeats of gradients over 0.3 × 10²¹ V/m² that passed our other checks, our DFT code's and VASP's sizes differed by over a quarter at 17 of 48 sites of Ni and 12 of 44 of Ir, against 4% of all others.", "The gradients are those of the magnetic state, whose order, uneven filling of the orbitals or slight distortion can give a site a gradient or an asymmetry that the structure's symmetry forbids. Where it makes a site's atoms differ, the largest is given. An NQR line leaves out the hyperfine field of that order, which would split it.", "The remaining notes are on the crystal's structure and ground state.", "r²SCAN puts the magnetic metals Cr, Fe and Co too low in energy beside many of their compounds, so one that has been made can seem unstable, most of all where that element is among its competing phases.", "r²SCAN can give a metal moments that are too large, or that the real one lacks, and can choose the wrong order."], "caution": "Some of these results are doubtful; see the notes after them.", "values": {"sites": {"Cr": {"Vzz_1e21_V_per_m2": -0.6, "asymmetry": 0.2, "Vzz_axis": "along c", "isotope": "53Cr", "quadrupole_coupling_size_MHz": 2.18, "highest_NQR_line_MHz": 1.1}, "Ni": {"Vzz_1e21_V_per_m2": 0.69, "asymmetry": 0.0, "isotope": "61Ni", "quadrupole_coupling_size_MHz": 2.68, "highest_NQR_line_MHz": 1.34}, "Ru": {"Vzz_1e21_V_per_m2": 2.32, "asymmetry": 0.0, "isotope": "101Ru", "quadrupole_coupling_size_MHz": 25.9, "highest_NQR_line_MHz": 7.76}}}, "structure": {"cell": {"a": 3.687, "c": 3.642}, "sites": [["Cr", "2e", 0, 0.5, 0.5], ["Ni", "1a", 0, 0, 0], ["Ru", "1c", 0.5, 0.5, 0]], "relaxed_in": "r²SCAN", "starting_structure": "a calculated one from the Alexandria database"}, "ground_state": {"method": "r²SCAN", "program": "our DFT code", "energy_above_hull_meV_per_atom": 90, "magnetic_order": "antiferromagnetic"}, "notes_on_the_results": {"notes": ["By Löwdin's projections, Cr's d orbitals hold 5.07 electrons, and dxy + dx²−y² − (dxz + dyz)/2 − dz² is +0.06, with z along the axis of Vzz. These counts move charge from anions to cations, so they compare only between sites with like neighbours, and to about 0.03 electron. A positive imbalance makes Vzz more positive, but uneven p orbitals, which aren't counted, often outweigh it.", "At Ni and Ru, a coarser mesh of k-points may change the gradient by up to a quarter, or by 0.04 × 10²¹ V/m² where it is small."]}, "run_times": {"this_property": ["Our DFT code, r²SCAN single point with electric field gradients, 2 runs (4 atoms, spin-polarised): 71 s (7,680 k-points) and 2.6 min (19,800 k-points) on 16 vCPUs (AMD EPYC).", "Our DFT code, r²SCAN single point (4 atoms, 4,056 k-points, spin-polarised): 62 s on 16 vCPUs (Intel Xeon).", "Together these used 77 vCPU-minutes."]}}